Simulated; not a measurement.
{"formula": "Ca4Au2N", "space_group": "I4/mmm", "property": "optical response and colour of a metal", "method": {"name": "r²SCAN", "program": "dft", "known_error": "In our tests on 21 metals, its reflectance near 633 nm missed the measured one by 4 percentage points in the median, but by 19 to 28 in copper, TiN and AuAl₂, and in an earlier test by 38 in VN."}, "notes": ["The spectrum is that of independent particles, without local fields or spin–orbit coupling. The free electrons' damping isn't calculated, but taken as 0.1 eV. The transitions between bands are smeared by 0.1 eV, and their lifetimes, which would smooth peaks and dips, are left out.", "A reflectance is a flat surface's at normal incidence, and the colour is that of its mirror reflection in daylight. They and ε are means over polarisations. The film is free-standing and has that mean ε, and the sunlight is AM1.5G. The sphere is far smaller than the wavelength, and a value for a range is a mean over photon energy. The dip is the lowest clear local minimum from 390 to 750 nm, and its place is only rough.", "r²SCAN puts the filled d bands of Au too high, so any transitions from them begin too low, in a true metal by some tenths of an eV.", "The lowest plasmon is taken as the first energy at which ε₁ rises through zero with an ε₂ under 2, or under 5 if that zero is sharp. The strongest peak of energy loss can lie far higher."], "values": {"unscreened_plasma_energy_of_free_electrons_eV": 2.9, "least_unscreened_plasma_energy_over_polarisations_eV": 2.53, "polarisation_of_plasmon_and_onset": "across c", "lowest_plasmon_eV": 2.72, "interband_onset_eV": null, "width_of_clear_window_above_plasmon_eV": 0.0, "reflectance_percent": {"450 nm": 24, "550 nm": 50, "633 nm": 35, "650 nm": 43}, "permittivity_at_633_nm": {"ε1": -0.38, "ε2": 5.5}, "dip_in_reflectance": {"wavelength_nm": 420, "reflectance_percent": 19}, "interband_ε2": {"0.5 eV": 13, "0.75 eV": 16, "1 eV": 17, "1.25 eV": 32, "1.5 eV": 16, "2 eV": 6.2, "3 eV": 3.7, "5 eV": 6.2}, "plasmonic_quality_−ε1/ε2_at_633_nm": 0.07, "colour_CIELAB": {"L*": 72, "a*": -17, "b*": 23, "C*": 29}, "sunlight_absorbed_by_an_opaque_piece_percent": 51, "daylight_through_a_10_nm_film_percent": 50, "width_of_hyperbolic_range_eV": 0.0, "absorption_of_a_small_sphere_in_water_um2_per_um3": {"400 to 700 nm": 33, "700 to 1350 nm": 7.8}, "mean_interband_ε2_from_800_to_2500_nm": 20}, "structure": {"cell": {"a": 4.731, "c": 15.097}, "sites": [["Ca", "4c", 0, 0.5, 0], ["Ca", "4e", 0, 0, 0.1627], ["Au", "4e", 0, 0, 0.3618], ["N", "2a", 0, 0, 0]], "relaxed_in": "r²SCAN", "starting_structure": "a calculated one from the Alexandria database"}, "ground_state": {"method": "r²SCAN", "program": "dft", "energy_above_hull_meV_per_atom": 45, "magnetic_order": "none"}, "notes_on_the_results": {"notes": ["The free electrons' plasma energy is 2.90 eV (3.1 across c and 2.5 along c). The plasmon is given for light polarised across c, where the crystal conducts best. That polarisation's ε₁ first rises through zero at 0.75 eV, but with an ε₂ of 14 that is too damped to count as a plasmon. The lowest zero that is sharp, or has little loss, is the plasmon at 2.72 eV. By axis, the lowest plasmons are: 2.72 eV (a zero at 0.75 eV is too damped) across c and none under 8 eV (a zero at 0.48 eV is too damped) along c.", "Up to 8 eV, the mean ε₂ of the transitions between bands has local peaks of 32 at 1.2 eV, 11 at 2.2 eV, 6.2 at 3.3 eV and 6.9 at 5.4 eV. For light polarised across c, the ε₂ of the transitions between bands is already over 1 at 0.3 eV, the lowest energy that is looked at, so no onset is given. It is over 1 at the plasmon, so no clear window, in which it would stay under 1, opens there.", "At 633 nm, by axis, ε is 0.29 + 5.6i across c and −1.7 + 5.4i along c. Depending on the polarisation, it reflects 31% across c and 41% along c, a contrast of 9 points by the unrounded values.", "Between 0.5 and 5 eV, a small sphere of it in water absorbs with its most prominent peak at 3.68 eV, where its cross-section for each volume is 57 μm² per μm³ and ε is −0.70 + 4.2i for the polarisation that absorbs most. The sphere's plasmon needs ε₁ near −3.5 and a small ε₂.", "From 7.31 eV to 8 eV, the highest that is looked at, ε₁ is negative for one polarisation and positive for another, and that is the widest of several such stretches. But to count as hyperbolic it has to be larger in size than ε₂ in both, and no such range is 0.05 eV wide. Within that stretch it comes nearest at 7.88 eV, where ε is 1.4 + 2.3i across c and −0.74 + 2.0i along c."]}, "run_times": {"this_property": ["r²SCAN single point with independent-particle optics (7 atoms, 400 k-points, 200-point k-mesh for the optics, 110 bands, k·p interpolation between the k-points): 52 s on 4 vCPUs (AMD EPYC)."]}}